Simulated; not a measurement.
{"formula": "Tl2(IO3)3", "space_group": "P-1", "property": "point defect", "of": {"defect": "Tl vacancy", "site": ["Tl", "2i", 0.1652, 0.0381, 0.5979]}, "method": {"name": "r²SCAN supercell at one k-point, searched from several starting structures in PBEsol, corrected for its size, and set against HSE06's band edges", "program": "VASP 6.6.1, with our DFT code for the band edges and the permittivity, and pydefect 0.10.1 for the correction"}, "notes": ["The remaining notes are on the crystal's structure and ground state.", "The gap in r²SCAN is typically 20 to 30% too narrow, by our tests."], "caution": "Some of these results are doubtful; see the notes after them.", "structure": {"cell": {"a": 7.129, "b": 7.147, "c": 10.664, "alpha": 87.61, "beta": 72.51, "gamma": 72.22}, "sites": [["Tl", "1a", 0, 0, 0], ["Tl", "1e", 0.5, 0.5, 0], ["Tl", "2i", 0.1652, 0.0381, 0.5979], ["I", "2i", 0.034, 0.5246, 0.8108], ["I", "2i", 0.4129, 0.4474, 0.3686], ["I", "2i", 0.4463, 0.9645, 0.1926], ["O", "2i", 0.0426, 0.5487, 0.3213], ["O", "2i", 0.081, 0.2112, 0.1817], ["O", "2i", 0.1577, 0.5466, 0.0491], ["O", "2i", 0.2859, 0.1461, 0.8118], ["O", "2i", 0.3219, 0.8375, 0.326], ["O", "2i", 0.3384, 0.5608, 0.61], ["O", "2i", 0.4145, 0.1987, 0.4112], ["O", "2i", 0.4335, 0.827, 0.0536], ["O", "2i", 0.4665, 0.6195, 0.8097]], "relaxed_in": "r²SCAN", "starting_structure": "a calculated one from the Materials Project"}, "values": {"stable_charges": null, "transition_levels": null, "formation_energy_with_fermi_level_at_valence_band_top_eV": null, "formation_energy_with_fermi_level_in_mid_gap_eV": null}, "ground_state": {"method": "r²SCAN", "program": "our DFT code", "energy_above_hull_meV_per_atom": 0, "magnetic_order": "none"}, "notes_on_the_results": {"notes": ["Charges from +3 to −1 were calculated, in a supercell of 84 atoms whose images lie 11.5 Å apart. There, at one mean-value k-point, away from Γ, VASP relaxed 17 defect structures with PBEsol, and then, with r²SCAN, the best at each charge that the defect held. A relaxation stops, often at its first step in the second functional, once it is predicted to gain under 4 meV more in the first or 8 meV in the second, and that gain is counted. One that runs out of steps may have up to 50 meV left. The size correction (after Kumagai and Oba) uses a static permittivity of 11.2 to 18.8 by axis. Of three sites it is on the one that is lowest at a charge of +1, by 0.19 and 1.74 eV in PBEsol. Its other charges were started only there, and on another site its levels may differ.", "The band edges are HSE06's, by our DFT code, 3.0 eV apart. Aligned by the mean electrostatic potential, HSE06's valence-band top lies 0.41 eV below r²SCAN's, and its conduction-band bottom 0.30 eV above r²SCAN's, whose gap is 2.26 eV with the supercell's settings. These values leave out spin–orbit coupling, which hardly changes the ground state's gap. Unless it is said below, a deep level stays put while those edges move, so its depth changes by that edge's shift.", "The defect's levels aren't settled, since at a charge of +3 the whole cell rearranged. Started from the same rearrangement, the perfect supercell gains nothing that matters in PBEsol, so the rearrangement is the defect's own, and reaches too far for this cell.", "The study goes on without counting those runs of the defect, so none of the numbers below is settled. That leaves no calculated state at a charge of +3, though one there may be stable. It may lie far lower, so any formation energy below may be far too high, and any charge beyond those that were calculated is a guess. As the Fermi level rises through the gap, the defect's charge goes from +1 to −1. (+1/−1) lies 1.11 eV above the valence-band top and 1.85 eV below the conduction-band bottom. It takes more than one electron at once, but there the charge 0 lies 0.05 eV higher with its hole self-trapped (and its self-interaction taken out), so near that a negative U isn't shown.", "At a charge of +1, its 8 nearest O (at first 2.72 to 3.30 Å away) move by up to 0.8 Å outwards. At a charge of −1, its 8 nearest O (at first 2.72 to 3.30 Å away) move by up to 0.2 Å outwards.", "Formation energy, not settled: 0.22 eV with the Fermi level in mid-gap (−0.52 eV at the valence-band top and −1.26 eV at the conduction-band bottom), with a chemical potential, counted from the element at 0 K, of −1.96 eV for Tl, in equilibrium with solid Tl(IO₃)₃ from the Materials Project and solid Tl₆IO₁₂ from Alexandria. By these energies the crystal can't form from I₂ and O₂ at 1000 K and 1 bar (−1.06 eV for I and −1.10 eV for O), so the growth that needs the least of those gases is taken, whether or not it is the best. Where the energy is below zero, the defect would form until it had moved the Fermi level.", "At a charge of 0 the defect can capture an electron from the conduction-band bottom, which frees 1.90 eV. Its luminescence isn't settled, since its levels aren't, so these numbers are only for information. The atoms then move, by 5.2 amu^½ Å in mass-weighted distance, and give 1.01 eV to phonons, so the emission peaks at 0.89 eV. Of that relaxation, 0.24 eV is the correction for the cell's size, mostly for the ions' polarisation beyond it. The motion and its forces are only those within the cell. By the forces that set off that motion, the phonons' mean energy is 44 meV, and so the Huang–Rhys factor is 23. That makes the band 0.50 eV wide at half its height in the cold, and 0.60 eV at 300 K. The two states' parabolas cross 0.20 eV up, which is the classical barrier to capture without light. Any error in HSE06's gap passes into these energies. This capture is at the level (0/−1), 1.06 eV above the valence-band top and 1.90 eV below the conduction-band bottom. That isn't among the levels above, since the state at a charge of 0 misses being stable by 0.05 eV where it comes nearest. In that state the hole traps itself. 45% of its orbital is on one Tl, with 34% in all on four O nearby. The Tl's 4 bonds to O, of 2.73 to 2.82 Å, shorten by 0.28 Å.", "At a charge of +3 at least one starting structure didn't settle, or rearranged the whole cell, and is left out.", "These further numbers aren't settled. A state at a charge of +3 isn't counted, since the whole cell rearranged. If it is counted, then by r²SCAN's own states, at +3, +2, +1, 0 and −1, without the trapped one, (+3/+1) lies 0.94 eV above the valence-band top."], "on_the_method": {"known_error": "This sort of defect wasn't checked systematically, but donors' levels deeper than 0.1 eV were 0.4 eV from measured ones on average, and anion vacancies' 0.6 eV; formation energies were 0.5 eV off for Schottky and Frenkel pairs, nearly all in halides, and a like calculation of neutral oxygen vacancies was 0.8 eV off."}}, "run_times": {"this_property": ["Our DFT code, r²SCAN single point, 2 runs (28 atoms): 10 s (24 k-points) and 15 s (90 k-points) on 16 vCPUs.", "Our DFT code, HSE06 single point with band energies (28 atoms, 24 k-points, bands at 5 k-points): 4.7 min on 32 vCPUs (Intel Xeon).", "Our DFT code, r²SCAN single point with band energies (28 atoms, 48 k-points, bands at 4 k-points): 11 s on 16 vCPUs (AMD EPYC).", "Our DFT code, r²SCAN DFPT Γ-point phonons, permittivity and Born charges with their ground state (28 atoms, 32 k-points, further k-points of its own for the field's response): 96 s on 16 vCPUs (AMD EPYC).", "pydefect, finite-size charge corrections, 30 runs: 2 to 4 s each on 4 vCPUs, summing to 77 s.", "Its runs, timed or not, include those on the perfect crystal, and any on an element, but not those behind its hull of competing phases."]}}